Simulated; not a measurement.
{"formula": "ZnIn2SeS3", "space_group": "P1", "property": "dielectric response", "method": {"name": "r²SCAN perturbation theory for the field, and r²SCAN+rVV10 finite displacements for the vibrations, at 0 K", "program": "dft", "known_error": "In our tests against measurements, in r²SCAN, electronic permittivities of main-group and closed-shell compounds were typically 4% too high (65 crystals), and static ones under 20 were 4% off (85, mostly measured at room temperature)."}, "notes": ["The indices and the reflectance, at normal incidence, hold well below the gap and above the vibrations, and the polarisability is by Clausius and Mossotti's relation. A single permittivity is a mean over directions, and the single index and the reflectance follow from the mean electronic permittivity. The principal indices are listed lowest first, and the birefringence is their spread.", "Tensors have x along a and y in the plane of a and b, and a Born tensor is that of the atom at its site's listed position, with a row for each direction of the field. An element's sites are numbered in the structure's order.", "The listed frequencies are harmonic, at Γ and transverse, with each degenerate set given once. Stability away from Γ wasn't calculated.", "The static permittivity is for a cell that keeps its shape, so it leaves out any part from a piezoelectric strain.", "The remaining notes are on the crystal's structure and ground state.", "The gap in r²SCAN+rVV10 is typically 20 to 30% too narrow, by our tests."], "values": {"static_permittivity": 9.29, "electronic_permittivity": 5.92, "ionic_permittivity": 3.37, "refractive_index": 2.43, "principal_refractive_indices": [2.424, 2.434, 2.443], "birefringence": 0.019, "reflectance_below_the_gap": 0.174, "electronic_polarisability_Å3_per_formula_unit": 25.4, "static_permittivity_tensor": [[9.01, -0.09, 0.18], [-0.09, 9.09, 0.13], [0.18, 0.13, 9.78]], "electronic_permittivity_tensor": [[5.91, 0.03, 0], [0.03, 5.92, -0.03], [0, -0.03, 5.94]], "born_charges_e": [{"site": "Zn", "mean": 2.02, "tensor": [[2.13, 0.37, -0.01], [-0.4, 2.08, 0.03], [-0.04, 0.03, 1.84]]}, {"site": "In1", "mean": 2.81, "tensor": [[2.86, -0.56, 0.05], [0.52, 2.93, -0.01], [0.05, -0.04, 2.65]]}, {"site": "In2", "mean": 2.83, "tensor": [[2.57, 0.2, -0.01], [-0.17, 2.58, -0.01], [0.06, 0.04, 3.35]]}, {"site": "Se", "mean": -1.66, "tensor": [[-1.7, 0.41, -0.46], [0.43, -1.58, -0.41], [-0.38, -0.33, -1.69]]}, {"site": "S1", "mean": -1.99, "tensor": [[-1.9, -0.39, -0.42], [-0.4, -2.01, 0.42], [-0.37, 0.45, -2.05]]}, {"site": "S2", "mean": -2.02, "tensor": [[-2.09, 0.39, 0.55], [0.4, -1.96, 0.43], [0.4, 0.28, -2.02]]}, {"site": "S3", "mean": -2.0, "tensor": [[-1.87, -0.41, 0.29], [-0.38, -2.04, -0.45], [0.3, -0.44, -2.08]]}], "infrared_active_frequencies_cm-1": [76, 80, 87, 97, 109, 122, 182, 201, 213, 226, 240, 251, 286, 295, 308, 315, 322, 325], "permittivity_that_each_adds": [0.1, 0.08, 0.07, 0.03, 0.07, 0.45, 0.06, 0.4, 0.29, 0.12, 0.14, 0.2, 0.61, 0.33, 0.32, 0.06, 0.04, 0.01], "other_optical_frequencies_cm-1": [], "highest_polar_longitudinal_frequency_cm-1": 347}, "structure": {"cell": {"a": 5.517, "b": 5.527, "c": 6.79, "alpha": 113.39, "beta": 113.33, "gamma": 90.5}, "sites": [["Zn", "1a", 0, 0, 0], ["In", "1a", 0.5049, 0.492, 0.9967], ["In", "1a", 0.7464, 0.2371, 0.4915], ["Se", "1a", 0.1351, 0.6498, 0.7246], ["S", "1a", 0.3532, 0.3751, 0.2514], ["S", "1a", 0.6205, 0.0905, 0.744], ["S", "1a", 0.9047, 0.8644, 0.2512]], "relaxed_in": "r²SCAN+rVV10", "starting_structure": "a calculated one from the Open Quantum Materials Database"}, "ground_state": {"method": "r²SCAN+rVV10", "program": "dft", "energy_above_hull_meV_per_atom": 25, "magnetic_order": "none"}, "notes_on_the_results": {"notes": ["Of the 3.37 that the ions add to the mean permittivity, 0.61 comes from the vibration at 286 cm⁻¹ (kinetic energy 77% S and 17% In), 0.45 from that at 122 cm⁻¹ (59% In and 28% S) and 0.40 from that at 201 cm⁻¹ (58% Se, 17% Zn, 13% In and 12% S). The polar vibrations' mean frequency, weighted by what each adds and taken over inverse squares, is 179 cm⁻¹. That leaves out those under 80 cm⁻¹, which together add only 0.10.", "The lowest optical vibration's kinetic energy is 56% In, 19% Se, 13% Zn and 12% S, and the highest one's 90% S."]}, "run_times": {"this_property": ["r²SCAN+rVV10 finite-difference Γ-point phonons with their ground state (7 atoms, 100 k-points): 89 s on 16 vCPUs (AMD EPYC).", "r²SCAN DFPT permittivity and Born charges with their ground state (7 atoms, 100 k-points, 294-point k-mesh for the density and further k-points of its own for the field's response): 67 s on 16 vCPUs (AMD EPYC).", "Together these used 42 vCPU-minutes."]}}